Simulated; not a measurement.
{"formula": "SrGa2Te4", "space_group": "I422", "property": "orbital make-up of the electronic states", "method": {"name": "r²SCAN+rVV10, with Löwdin's projections of the states", "program": "our DFT code", "known_error": "In our tests on 61 crystals, our DFT code and VASP agreed within 0.05 eV on a centre and 1 point on a share nine times in ten, but another choice of orbitals often changes a share by 10 to 60% of itself, and typically moves a centre by 0.1 eV, or by 0.3 for an early metal's d and 0.7 for a metal's p."}, "notes": ["Our DFT code projects the states on free atoms' orbitals, made orthogonal by Löwdin's method, and our own script averages over energy, so counts and shares are approximate.", "A shell's centre is the mean energy of the middle 80% of its filled states, over all its element's atoms, and its marks are the means around their 10% and 90% points. Its count includes its share of the bonds, so a formally empty shell has one too.", "Energies are from the valence-band top, and states are counted down to −17 eV. A shell may have gaps between its marks, so its centre is a mean and needn't be a level. Weight in a distant band can pull a mark far out, and the centre too.", "The shares of the highest filled and the lowest empty state are means over any states that are degenerate with them. Those within 0.3 eV can differ, since a flatter band nearby can outweigh that state.", "The rest of the states lies in shells that aren't named, such as most elements' outer s, or in no orbital, as between the atoms. Most metals' empty p shells aren't projected on, so their neighbours' counts and shares take in part of that weight.", "The empty d shell of Sr is projected on for the shares, and not for the counts.", "The d shell of Sr is wide enough to take in part of the neighbours' states, so its weight in the filled states can be too high.", "These states are calculated without spin–orbit coupling, which would split Te 5p.", "The remaining notes are on the crystal's structure and ground state.", "Without spin–orbit coupling, a narrow gap in r²SCAN+rVV10 of a compound of Sb, Te, Hg or Tl can be too wide as well as too narrow.", "With spin–orbit coupling a gap in r²SCAN+rVV10 is usually too narrow, so it needn't be nearer the real one than the gap without."], "caution": "The crystal's structure or ground state is in some doubt; see the notes after the results.", "structure": {"cell": {"a": 8.256, "c": 6.685}, "sites": [["Sr", "2a", 0, 0, 0], ["Ga", "4c", 0, 0.5, 0], ["Te", "8j", 0.1747, 0.6747, 0.25]], "relaxed_in": "r²SCAN+rVV10", "starting_structure": "a calculated one from the Materials Project"}, "values": {"filled_shells": {"Ga 4s": {"electrons_per_atom": 1.2, "centre_eV": -6.62, "lower_mark_eV": -11.7, "upper_mark_eV": -3.6}, "Ga 4p": {"electrons_per_atom": 1.9, "centre_eV": null, "lower_mark_eV": null, "upper_mark_eV": -1.3}, "Te 5s": {"electrons_per_atom": 1.7, "centre_eV": -10.52, "lower_mark_eV": -11.8, "upper_mark_eV": -6.3}, "Te 5p": {"electrons_per_atom": 4.5, "centre_eV": -1.99, "lower_mark_eV": -4.8, "upper_mark_eV": -0.6}}, "shares_within_0.3_eV_of_the_valence_band_top_percent": {"Te 5p": 90, "Ga 4p": 5, "Sr 4d": 2, "Te 5s": 1, "the rest": 1}, "shares_within_0.3_eV_of_the_conduction_band_bottom_percent": {"Ga 4s": 44, "Te 5p": 37, "Sr 4d": 12, "Ga 4p": 2, "the rest": 5}, "shares_of_the_highest_filled_state_percent": {"Te 5p": 85, "Ga 4p": 13, "the rest": 1}, "shares_of_the_lowest_empty_state_percent": {"Ga 4s": 47, "Te 5p": 36, "Sr 4d": 13, "the rest": 5}}, "ground_state": {"method": "r²SCAN+rVV10", "program": "our DFT code", "energy_above_hull_meV_per_atom": 11, "magnetic_order": "none"}, "notes_on_the_results": {"notes": ["Part of Ga 4p lies far down, among the s bands, which pull its lower mark down to −10.9 eV, and can pull its centre too, which comes out at −4.80 eV, so neither is given as a value.", "The remaining notes are on the crystal's structure and ground state.", "The crystal lies 11 meV per atom above another structure of this formula, a measured one (COD 1536651) in space group Cccm."]}, "run_times": {"this_property": ["Our DFT code, r²SCAN+rVV10 single point with density of states, 2 runs (7 atoms, 6×6×6 k-mesh, 11×11×11 k-mesh for the density of states): 26 s each on 16 vCPUs (AMD EPYC).", "Of these, the runs added for the analysis of the shells (methods run: r²SCAN+rVV10) used 6.9 vCPU-minutes.", "Of these, the runs added for the analysis of the band edges (methods run: r²SCAN+rVV10) used 6.9 vCPU-minutes.", "A calculation may also rest on runs that weren't added for it."]}}